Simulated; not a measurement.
{"what": "Modifying a surface, as before an etch: added O, on bare NiAl(110)", "coverage": "16 O atoms in the cell, which is 17.3 per nm², or 2 for each (1×1) cell of the unreconstructed face", "series": "The coverage changes, through 1, 4, 8, 12, 16 and 24 in the cell.", "method": "Plane-wave PAW DFT in our DFT code, with a smooth cutoff centred on 570 eV, a Γ-centred 3×3 mesh, a dipole correction, and Gaussian smearing of 0.2 eV, extrapolated to zero. Slabs and gases were relaxed in r²SCAN+rVV10. RPBE and rev-vdW-DF2 are single points on the r²SCAN+rVV10 structures and lattice, and of those only rev-vdW-DF2 has dispersion. The cell keeps the untreated lattice, so a modified layer can be strained. Energies have no zero-point, thermal or spin–orbit terms, and none is a barrier. Each slab's energy had a search for lower electronic states, spin-polarised ones included. Each gas is the lowest of a few shapes, in each functional's own lowest spin, which needn't be the measured ground state.", "starting_surface": "Al₃₂Ni₃₂, over 92.4 Å². The slab was cut from the bulk crystal, with 4 atomic layers. The lowest 2 are held at the bulk's places.", "search": "Basin hopping with short anneals, on the learned potentials PET-MAD-XS and PET-MAD-S (1.6), which have no spin, tried 21,372 structures, with the added atoms on the surface, in its bonds and beneath it. From the lowest, 400 more were tried on another learned potential. The lowest structures at a neighbouring coverage (after a further search) and with other added elements were also tried here, first on a learned potential. The surface's own atoms could move, but none was added or lost. A structure didn't count if a molecule had come off, if two like added atoms had bonded, if one lay among the held atoms, or if it stood over 6 Å above the starting top. DFT calculated 20 of them and relaxed 5, with PET-MAD-S choosing the optimiser's steps. DFT ranked them without spin, apart from the few that had a search for lower states, and then tried 16 of the others again with spin. The lowest in this cell needn't be the real surface's form, nor one that it can reach.", "known_errors": "This kind's check against measurements passed for structures, and missed for energies and levels. In r²SCAN+rVV10, 25 bond lengths of adatoms on metals, Si and Ge were off by a mean 1.3% (0.03 Å), and the commonest site was right in all 30 layers, though for I on Ni(100) the lowest structure was a rebuilt one, and not the measured overlayer. It overbound H, O, Cl and I on metals by a mean 12% of the bond to the free atom (0.41 eV in 14 cases, against a mark of 8%), and by 28% in the four with a halogen. On those 14, rev-vdW-DF2 erred by 12% and RPBE by 5%. They take the lowest calculated coverage, which can be below the measured one. In r²SCAN+rVV10, eight changes of a work function, ionisation energy or electron affinity were off by a mean 38% (0.51 eV, against a mark of 25%), and 11 of 12 measured signs were right. The largest error was 87% (2.6 eV), for O on diamond, where the search found a rebuilt layer that the real surface needn't have. Against nine measured enthalpies of reactions among main-group gases, the bare electronic energies were off by a mean 2% (0.16 eV) in r²SCAN+rVV10, 8% in RPBE, 5% in rev-vdW-DF2 and 2% in HSE06. Against four of tungsten's fluorides, which also lack spin–orbit coupling, r²SCAN+rVV10 overbound by a mean 7% (0.9 eV). Removal energies haven't been checked against measurements, and aren't etch rates. They can jump by several eV between coverages, with how well the hole heals. Of about 1,600 whose remaining atoms another calculation also reached, a fifth were over 10% lower with the rest in its lowest known form. RPBE's removal energies can be far below the others'. In one test each on Si, TiN and HfO₂, relaxing the slabs in RPBE at its own volume raised them by 1, 5 and 19% (up to 0.65 eV), which closed under a fifth of that difference. A second search, twice as hard and from another seed, ended over 0.05 eV a cell above or below the first in 3 of 78 plain overlayers, and in 33 of 76 rebuilt layers. Those 33 differed by a median 3% of the mean reaction energy (0.04 eV), and four by over 10%. On the same structures and one k-point, VASP differed from our DFT code by a mean 0.7% in both 173 reaction energies (0.01 eV) and 100 removal energies (0.03 eV). Lower structures can still have been missed. A rebuilt layer's shift of levels depends on the structure that its search ended in, which all the methods share. In 76 such layers a second search moved it by a mean 22% (0.24 eV) in r²SCAN+rVV10, and by up to 2 eV, with a change of sign. It moved 78 plain overlayers' shifts by a mean 4%, and seven of those by 0.05 to 0.5 eV.", "doubts": ["Some of these results are doubtful; see the notes after them."], "lowest_structure_in_r²SCAN+rVV10": "Back bonds broken in the cell: 76. Added atoms that lie beneath a neighbour: 8. Atoms other than H, N, O, S and halogens that lie over 1.2 Å from the starting places that they best match: 12 Al (up to 2.5 Å; 12 lifted by over 1.5 Å, and at most 2.2) and 8 Ni (up to 2.4 Å). With so many moved, another matching of the atoms could give far fewer broken and new bonds. New bonds among the surface's own atoms: 36 Ni–Ni and 4 Al–Ni.", "reaction_energies_eV (negative is downhill)": [{"reaction": "1/2 O₂(g) → O(surface)", "mean_from_the_starting_surface": {"r²SCAN+rVV10": -4.17, "RPBE": -3.5, "rev-vdW-DF2": -4.07}, "methods_on_its_sign": "they agree", "mean_from_12_to_16_in_the_cell": {"r²SCAN+rVV10": -4.45, "RPBE": -3.66, "rev-vdW-DF2": -4.36}}, {"reaction": "O(g) → O(surface)", "mean_from_the_starting_surface": {"r²SCAN+rVV10": -7.01, "RPBE": -6.4, "rev-vdW-DF2": -7.15}, "methods_on_its_sign": "they agree"}, {"reaction": "H₂O(g) → O(surface) + H₂(g)", "mean_from_the_starting_surface": {"r²SCAN+rVV10": -1.69, "RPBE": -1.14, "rev-vdW-DF2": -1.64}, "methods_on_its_sign": "they agree"}], "taking_off_an_atom": {"about": "The energy to take one atom of the surface into the gas, alone or with ligands from within 5 Å. PET-MAD-S ranked up to 12 unlike atoms that have enough within that reach, mostly with only their own and the nearest others, and DFT relaxed what the easiest of those left behind. That had no further search, so each value is an upper bound on its reaction's energy in this cell. A lone atom was taken from a modified site. Bonds and moves are net changes, since a like atom can drop into the hole. Only these products were tried.", "from_this_surface": [{"leaves_as": "NiO(g)", "its_unpaired_electrons_in_r²SCAN+rVV10": 2, "energy_eV": {"r²SCAN+rVV10": 7.39, "RPBE": 5.65, "rev-vdW-DF2": 7.04}, "methods_on_the_sign": "they agree", "bonds_cut": {"Ni–Ni": 6, "Al–Ni": 2, "Al–O": 3}, "net_bonds_gained_by_the_rest": {"Al–Ni": 7, "Al–Al": 2, "Al–O": -1}, "its_ligands": "It had none of its 1 ligand, and took 1 from other atoms.", "atoms_tried": 4, "largest_move_of_the_rest_Å": 2.35}, {"leaves_as": "AlO(g)", "its_unpaired_electrons_in_r²SCAN+rVV10": 1, "energy_eV": {"r²SCAN+rVV10": 6.86, "RPBE": 5.17, "rev-vdW-DF2": 6.17}, "methods_on_the_sign": "they agree", "bonds_cut": {"Al–Ni": 3, "Al–O": 3}, "net_bonds_gained_by_the_rest": {"Al–Ni": 3}, "its_ligands": "It had 1 of its 1 ligand already.", "atoms_tried": 4, "largest_move_of_the_rest_Å": 1.03, "doubts": ["Some of these results are doubtful; see the notes after them."], "notes_on_the_results": {"doubts": ["It's magnetic in r²SCAN+rVV10 (3.4 μB over all atoms) but hardly or not at all in RPBE, so that may be r²SCAN's known excess of magnetism.", "In r²SCAN+rVV10 the program warned of: unconfirmed state.", "In RPBE the program warned of: unconfirmed state.", "In rev-vdW-DF2 the program warned of: unconfirmed state."]}}], "from_the_starting_surface": [{"leaves_as": "Ni(g)", "its_unpaired_electrons_in_r²SCAN+rVV10": 2, "energy_eV": {"r²SCAN+rVV10": 5.87, "RPBE": 5.21, "rev-vdW-DF2": 5.91}, "methods_on_the_sign": "they agree", "bonds_cut": {"Al–Ni": 6}, "atoms_tried": 1, "largest_move_of_the_rest_Å": 0.11}]}, "the_modified_layer": {"about": "All in r²SCAN+rVV10, as means over each group. For the surface's own atoms, two numbers are the values before and after the modification. Bonds are judged by distance. A back bond joins two of the starting surface's atoms, other than H and terminal groups, and counts as broken once it's 25% longer or another atom has gone into it. ICOHP (more negative for a stronger covalent bond, and not a bond energy) and the bond order ICOBI come from our DFT code's own, still provisional projection, and compare only between bonds of the same elements. Bader's charges are left out where their basins are in doubt. Löwdin's depend on the projection, and show only trends.", "added_atoms": [{"atoms": "4 O, bonded to 2 Al", "height_over_those_Å": 0.82, "Bader_charge_e": -1.68, "Löwdin_charge_e": -0.87, "O–Al": {"length_Å": 1.653, "ICOHP_eV": -7.52, "ICOBI": 0.78}}, {"atoms": "4 O, bonded to 3 Al, with at least one of those over 0.6 Å above it", "height_over_those_Å": 0.28, "Bader_charge_e": -1.74, "Löwdin_charge_e": -0.82, "O–Al": {"length_Å": 1.832, "ICOHP_eV": -5.35, "ICOBI": 0.5}}, {"atoms": "4 O, bonded to 4 Al, with at least one of those over 0.6 Å above it", "height_over_those_Å": 0.35, "Bader_charge_e": -1.79, "Löwdin_charge_e": -0.79, "O–Al": {"length_Å": 1.957, "range_Å": [1.92, 2.02], "ICOHP_eV": -4.01, "ICOBI": 0.39}}, {"atoms": "4 O, bonded to 3 Al", "height_over_those_Å": 0.59, "Bader_charge_e": -1.76, "Löwdin_charge_e": -0.82, "O–Al": {"length_Å": 1.843, "ICOHP_eV": -5.2, "ICOBI": 0.5}}], "lowest_and_highest_added_atom_over_the_starting_top_Å": [0.63, 3.04], "mean_distance_to_the_nearest_like_added_atom_Å": {"O": 2.77}, "the_surface's_atoms": [{"atoms": "4 lifted Al, bonded to 2 O of the added atoms", "rise_Å": 1.59, "Bader_charge_e": [2.0, 2.23], "change_of_Löwdin_charge_e": 0.68, "back_bonds_an_atom": {"before": 8.0, "kept": 3.0, "broken": 5.0}, "kept_back_bonds": {"to": "Ni", "length_Å": [2.443, 2.325], "ICOHP_eV": [-1.35, -2.19], "ICOBI": [0.194, 0.318]}}, {"atoms": "4 Al, bonded to 3 O of the added atoms", "rise_Å": 0.1, "Bader_charge_e": [1.51, 2.4], "change_of_Löwdin_charge_e": 1.17, "back_bonds_an_atom": {"before": 6.0, "kept": 3.0, "broken": 3.0}, "kept_back_bonds": {"to": "Ni", "length_Å": [2.533, 2.697], "ICOHP_eV": [-1.22, -1.31], "ICOBI": [0.203, 0.222]}}, {"atoms": "4 lifted Al, bonded to 3 O of the added atoms", "rise_Å": 2.05, "Bader_charge_e": [2.0, 2.3], "change_of_Löwdin_charge_e": 1.09, "back_bonds_an_atom": {"before": 8.0, "kept": 3.0, "broken": 5.0, "new": {"Ni": 1.0}}, "kept_back_bonds": {"to": "Ni", "length_Å": [2.443, 2.776], "ICOHP_eV": [-1.35, -1.04], "ICOBI": [0.194, 0.177]}}, {"atoms": "4 lifted Al, bonded to 4 O of the added atoms", "rise_Å": 2.22, "Bader_charge_e": [1.51, 2.56], "change_of_Löwdin_charge_e": 1.69, "back_bonds_an_atom": {"before": 6.0, "kept": 0.0, "broken": 6.0}}], "broken_back_bonds_in_the_cell": 76, "the_cell's_net_and_summed_absolute_moments_μB": {"after": [3.16, 3.3]}}, "levels_eV": {"work_function_before_and_after": {"r²SCAN+rVV10": [4.87, 6.16], "RPBE": [4.62, 5.85], "rev-vdW-DF2": [4.89, 6.21]}, "its_change": {"r²SCAN+rVV10": 1.29, "RPBE": 1.23, "rev-vdW-DF2": 1.32}}, "other_structures": {"others_that_r²SCAN+rVV10_relaxed_to_within_0.01_to_0.2_eV_a_cell": 1, "some_with_other_sites_or_bonds (which needn't be the next lowest)": [{"r²SCAN+rVV10_energy_above_this_one_eV_a_cell": 0.13, "added_atoms": "6 O bonded to 3 Al; 4 O bonded to 2 Al; 4 O bonded to 3 Al, with at least one of those over 0.6 Å above it; 2 O bonded to 4 Al, with at least one of those over 0.6 Å above it. Broken bonds of the surface's own: 71. New ones: 34."}]}, "structure": {"about": "Relaxed in r²SCAN+rVV10, in Cartesian Å, and without its 32 deepest atoms.", "cell": [[11.43, 0.0, 0.0], [-5.715, 8.082, 0.0], [0.0, 0.0, 26.0]], "added": ["O 5.71 1.90 11.17", "O 0.00 1.90 11.17", "O 8.57 1.90 11.17", "O 2.86 1.90 11.17", "O 1.43 3.32 9.02", "O 4.29 3.32 9.02", "O -1.43 3.32 9.02", "O 7.14 3.32 9.02", "O 4.29 0.65 8.89", "O 10.00 0.65 8.89", "O 7.14 0.65 8.89", "O 1.43 0.65 8.89", "O 0.00 5.99 8.77", "O 5.71 5.99 8.77", "O 2.86 5.99 8.77", "O -2.86 5.99 8.77"], "others": ["Al 1.43 2.04 10.35", "Al 7.14 2.04 10.35", "Al -1.43 2.04 10.35", "Al 4.29 2.04 10.35", "Al 4.29 4.98 8.23", "Al 7.14 4.98 8.23", "Al 1.43 4.98 8.23", "Al -1.43 4.98 8.23", "Al 5.71 7.74 8.08", "Al 0.00 7.74 8.08", "Al -2.86 7.74 8.08", "Al 2.86 7.74 8.08", "Al 7.14 2.17 7.63", "Al 1.43 2.17 7.63", "Al 4.29 2.17 7.63", "Al -1.43 2.17 7.63", "Ni -1.43 7.87 6.06", "Ni -4.29 7.87 6.06", "Ni 1.43 7.87 6.06", "Ni 4.29 7.87 6.06", "Ni 4.29 3.93 5.99", "Ni 7.14 3.93 5.99", "Ni -1.43 3.93 5.99", "Ni 1.43 3.93 5.99", "Ni 0.00 5.90 5.99", "Ni 2.86 5.90 5.99", "Ni 5.72 5.90 5.99", "Ni -2.86 5.90 5.99", "Ni 8.57 1.78 5.89", "Ni 2.86 1.78 5.89", "Ni 0.00 1.78 5.89", "Ni 5.71 1.78 5.89"]}, "notes_on_the_results": {"doubts": ["It's magnetic in r²SCAN+rVV10 (3.3 μB over all atoms) but hardly or not at all in RPBE, so that may be r²SCAN's known excess of magnetism."]}, "run_times": ["r²SCAN+rVV10 relaxation of the starting surface in our DFT code, with other functionals' single points (64 atoms): 1,199 s on 16 vCPUs (AMD EPYC).", "r²SCAN+rVV10 relaxations of a gas in our DFT code, with other functionals' single points, 7 runs (1 to 3 atoms): 29 to 1,726 s each on 8 vCPUs (AMD EPYC).", "relaxations with the treatment undone, on the learned potential PET-MAD-S (1.6): 14 s on 32 vCPUs (AMD EPYC 9755).", "r²SCAN+rVV10 relaxations of the surfaces that products leave behind, in our DFT code, with other functionals' single points, 2 runs (63 to 78 atoms): 813 to 1,753 s each on 32 vCPUs (AMD EPYC, Intel Xeon).", "basin hopping on the learned potentials PET-MAD-XS and PET-MAD-S (1.6), 4 runs (80 atoms): 1,388 to 2,451 s each on 16 vCPUs (AMD EPYC, Intel Xeon).", "random changes to structures, with no calculation, 2 runs: 4 to 6 s each on 4 vCPUs (AMD EPYC, Intel Xeon).", "relaxations with a learned potential, and not DFT, 6 runs (80 atoms): 2 to 26 s each on one shared H100.", "r²SCAN+rVV10 relaxations of a coverage's candidates in our DFT code, with other functionals' single points, 2 runs (80 atoms): 3,824 to 6,250 s each on 32 vCPUs (Intel Xeon)."]}